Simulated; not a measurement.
{"material": "Fm-3m TiN(100) on Fm-3m NdTe(100)", "family": "joints between two conductors", "design": {"substrate": "NdTe", "film": "TiN", "fit": 1}, "method": "One abrupt interface between two stoichiometric slabs in vacuum, at 0 K, with the film strained to the substrate. Indices are on the axes of each space group's standard setting. Each crystal was relaxed beforehand in r²SCAN+rVV10 in VASP. The learned potential PET-MAD ranked its faces and endings, and with D3 chose the arrangement, and but for magnetic metals and some other magnets set the film's thinning and inner displacements and each slab's far face, which DFT holds as they are. r²SCAN+rVV10 in our DFT code (PAW, 480 eV, dipole correction) relaxed up to 6 Å on each side of the interface, and the same atoms of each slab alone, for up to three pairs of endings. The values are those of the pair with the highest work of separation less the cost of its two cuts, which is the potential's less what the bare slabs gain in DFT.", "check_against_measurements": {"summary": "The works were compared with published values for 30 pairs. The 6 pairs of solid elements, whose values rest on estimated surface energies, were 0.27 J/m² off (root mean square), but the 24 of a metal on a carbide, nitride or boride, mostly measured as liquid drops and then raised by 28% (the median by which the solid metals' calculated surface energies exceed their liquids' measured surface tensions), were 1.3 J/m² too high on average, and their differences hardly beat predicting none (1.15 against 1.26 J/m²). The work functions of 41 faces, nearly all of elements, were 0.31 eV off, and 0.11 eV too low on average. Works between other compounds, and the distance, are unchecked. About a fifth of the library was added after this comparison: most of its magnets, ordered alloys and semimetals, every crystal of over 24 atoms, and those with Pr, Nd or a noble gas.", "properties": {"work of separation": {"bar": "missed, with an error in a change of 1.18 J/m², against a bar of 0.45 and 1.44 for predicting no change", "least_change_taken_as_resolved": "1.45 J/m²"}, "contact potential": {"bar": "missed, with an error in a change of 0.41 eV, against a bar of 0.30 and 0.82 for predicting no change", "least_change_taken_as_resolved": "0.45 eV"}}}, "warnings": ["The 4f electrons of Nd are held in the core, as for a trivalent atom, by pslibrary's PAW files with an added f projector that was set by agreement with VASP.", "Nothing tests how far the two crystals would react in time, or whether this interface could be grown. Other faces, endings or oxygen contents can give very different values."], "substrate": {"formula": "NdTe", "space_group": "Fm-3m", "lattice_lengths_A": [6.339, 6.339, 6.339], "face": "(100)", "cells_in_the_ending": 1, "outer_planes_before_relaxing": "NdTe, NdTe at 3.2 Å", "on_the_relaxed_bare_face": "each element's outermost atom lies at a depth of 0.0 Å for Te and 0.6 Å for Nd", "bare_work_function_eV": 3.09}, "film": {"formula": "TiN", "space_group": "Fm-3m", "lattice_lengths_A": [4.233, 4.233, 4.233], "face": "(100)", "cells_in_the_ending": 1, "outer_planes_before_relaxing": "TiN, TiN at 2.1 Å", "on_the_relaxed_bare_face": "each element's outermost atom lies at a depth of 0.0 Å for N and 0.2 Å for Ti", "note": "The lattice lengths are the unstrained crystal's, and the bare levels the strained film's.", "bare_work_function_eV": 2.81}, "fit": "9 cells of TiN(100) on 4 of NdTe(100), with [01-1] along [011], in 80.4 Å² and 140 atoms; the film is strained by −0.2% and −0.2% in the plane and +0.3% along its normal", "values": {"work_of_separation_J_per_m2": 0.79, "shortest_distance_across_A": 2.51, "contact_potential_eV": -0.28}, "standard_errors": {}, "definitions": {"work_of_separation_J_per_m2": "The energy to part the interface into two relaxed slabs, with the film still strained.", "shortest_distance_across_A": "The shortest distance between an atom of the substrate and one of the film.", "contact_potential_eV": "The film's work function less the substrate's, on the bare faces that join."}, "search": ["the learned potential PET-MAD, with D3's dispersion, relaxed 32 placings, and has a work of separation of 0.85 J/m² for this one", "NdTe ends, before relaxing and in one cell of its face, in NdTe, NdTe at 3.2 Å", "TiN ends, before relaxing and in one cell of its face, in TiN, TiN at 2.1 Å", "the potential has no spin, and was given La in place of Nd"], "other_endings": [], "bonding": "shortest distance across 2.51 Å (N–Nd, the film's atom first); contacts within 1.17 times their covalent radii and 0.7 Å of both atoms' shortest: N–Nd 7.5 per nm² at 2.51–2.90 Å, Ti–Nd 5.0 per nm² at 2.98–3.35 Å, Ti–Te 2.5 per nm² at 3.22–3.23 Å", "structure": {"cell_A": [[8.965, 0.0, 0.0], [0.0, 8.965, 0.0], [0.0, 0.0, 38.4]], "symbols": "Nd Te Nd Te Nd Te Nd Te Nd Te Nd Te Nd Te Nd Te Nd Te Nd Te Nd Te Nd Te Nd Te Nd Te Nd Te Nd Te Ti N Ti N Ti N Ti N Ti N Ti N Ti N Ti N Ti N Ti N Ti N Ti N Ti N Ti N Ti N Ti N Ti N Ti N Ti N Ti N Ti N Ti N Ti N Ti N Ti N Ti N Ti N Ti N Ti N Ti N Ti N Ti N Ti N Ti N Ti N Ti N Ti N Ti N Ti N Ti N Ti N Ti N Ti N Ti N Ti N Ti N Ti N Ti N Ti N Ti N Ti N Ti N Ti N Ti N", "substrate_atoms": 32, "positions_from_the_learned_potential_A": [[2.25, 2.24, 7.84], [0.0, 8.96, 7.39], [0.0, 8.96, 10.76], [2.24, 2.24, 10.94], [2.21, 2.24, 14.01], [8.95, 8.95, 14.18], [8.94, 8.94, 17.69], [2.12, 2.25, 17.2], [2.25, 6.72, 7.84], [0.0, 4.48, 7.39], [0.0, 4.48, 10.76], [2.24, 6.72, 10.94], [2.25, 6.73, 14.03], [8.95, 4.51, 14.16], [8.94, 4.52, 17.64], [2.3, 6.73, 17.22], [6.73, 2.24, 7.84], [4.49, 8.96, 7.39], [4.48, 8.96, 10.76], [6.72, 2.24, 10.94], [6.73, 2.25, 14.01], [4.47, 0.03, 14.26], [4.47, 0.21, 17.78], [6.81, 2.25, 17.19], [6.73, 6.72, 7.84], [4.49, 4.48, 7.39], [4.48, 4.48, 10.76], [6.72, 6.72, 10.94], [6.69, 6.73, 14.03], [4.47, 4.46, 14.24], [4.47, 4.31, 17.78], [6.63, 6.73, 17.22], [8.92, 3.82, 30.83], [7.43, 5.32, 31.01], [7.42, 5.32, 28.82], [8.92, 3.82, 28.84], [8.92, 3.82, 26.74], [7.42, 5.32, 26.71], [7.43, 5.31, 24.59], [8.92, 3.82, 24.58], [8.91, 3.8, 22.36], [7.43, 5.3, 22.49], [7.37, 5.35, 20.5], [8.92, 3.86, 20.14], [2.94, 3.82, 30.83], [1.45, 5.32, 31.01], [1.45, 5.32, 28.82], [2.94, 3.82, 28.84], [2.94, 3.82, 26.74], [1.45, 5.32, 26.71], [1.44, 5.31, 24.59], [2.94, 3.82, 24.62], [2.92, 3.8, 22.48], [1.44, 5.3, 22.5], [1.5, 5.35, 20.5], [2.99, 3.87, 20.27], [5.93, 3.82, 30.83], [4.44, 5.32, 31.01], [4.43, 5.32, 28.82], [5.93, 3.82, 28.84], [5.93, 3.82, 26.74], [4.44, 5.32, 26.71], [4.43, 5.31, 24.63], [5.93, 3.82, 24.62], [5.95, 3.8, 22.47], [4.43, 5.31, 22.58], [4.43, 5.37, 20.66], [5.88, 3.87, 20.26], [8.92, 0.83, 30.83], [7.43, 2.33, 31.01], [7.42, 2.33, 28.82], [8.92, 0.84, 28.84], [8.92, 0.84, 26.74], [7.42, 2.33, 26.71], [7.42, 2.33, 24.57], [8.92, 0.84, 24.59], [8.91, 0.86, 22.38], [7.43, 2.33, 22.42], [7.38, 2.33, 20.33], [8.92, 0.79, 20.16], [2.94, 0.83, 30.83], [1.45, 2.33, 31.01], [1.45, 2.33, 28.82], [2.94, 0.84, 28.84], [2.94, 0.84, 26.74], [1.45, 2.33, 26.71], [1.44, 2.33, 24.56], [2.94, 0.84, 24.63], [2.92, 0.86, 22.49], [1.44, 2.33, 22.42], [1.49, 2.32, 20.34], [2.99, 0.79, 20.29], [5.93, 0.83, 30.83], [4.44, 2.33, 31.01], [4.43, 2.33, 28.82], [5.93, 0.84, 28.84], [5.93, 0.84, 26.74], [4.44, 2.33, 26.71], [4.43, 2.33, 24.59], [5.93, 0.84, 24.62], [5.95, 0.86, 22.49], [4.44, 2.33, 22.52], [4.43, 2.32, 20.52], [5.88, 0.79, 20.28], [8.92, 6.81, 30.83], [7.43, 8.31, 31.01], [7.42, 8.31, 28.82], [8.92, 6.81, 28.84], [8.92, 6.81, 26.74], [7.42, 8.31, 26.71], [7.43, 8.31, 24.59], [8.92, 6.81, 24.62], [8.91, 6.81, 22.48], [7.43, 8.32, 22.51], [7.37, 8.28, 20.52], [8.92, 6.82, 20.25], [2.94, 6.81, 30.83], [1.45, 8.31, 31.01], [1.45, 8.31, 28.82], [2.94, 6.81, 28.84], [2.94, 6.81, 26.74], [1.45, 8.31, 26.71], [1.44, 8.31, 24.59], [2.94, 6.81, 24.67], [2.91, 6.81, 22.59], [1.43, 8.32, 22.51], [1.5, 8.28, 20.53], [2.97, 6.82, 20.47], [5.93, 6.81, 30.83], [4.44, 8.31, 31.01], [4.43, 8.31, 28.82], [5.93, 6.81, 28.84], [5.93, 6.81, 26.74], [4.44, 8.31, 26.71], [4.43, 8.31, 24.63], [5.93, 6.81, 24.67], [5.96, 6.81, 22.59], [4.43, 8.31, 22.59], [4.43, 8.26, 20.67], [5.9, 6.82, 20.46]], "relaxed_positions_A": [[2.25, 2.24, 7.84], [0.0, 8.96, 7.39], [0.0, 8.96, 10.76], [2.24, 2.24, 10.94], [2.21, 2.24, 13.94], [8.95, 8.94, 14.16], [8.94, 8.95, 17.68], [2.1, 2.24, 17.11], [2.25, 6.72, 7.84], [0.0, 4.48, 7.39], [0.0, 4.48, 10.76], [2.24, 6.72, 10.94], [2.25, 6.72, 14.01], [8.95, 4.5, 14.14], [8.94, 4.47, 17.61], [2.27, 6.71, 17.21], [6.73, 2.24, 7.84], [4.49, 8.96, 7.39], [4.48, 8.96, 10.76], [6.72, 2.24, 10.94], [6.74, 2.24, 13.94], [4.47, 0.02, 14.23], [4.46, 0.28, 17.77], [6.82, 2.24, 17.1], [6.73, 6.72, 7.84], [4.49, 4.48, 7.39], [4.48, 4.48, 10.76], [6.72, 6.72, 10.94], [6.69, 6.72, 14.01], [4.47, 4.46, 14.22], [4.46, 4.22, 17.8], [6.65, 6.71, 17.21], [8.92, 3.82, 30.73], [7.43, 5.32, 30.91], [7.43, 5.32, 28.73], [8.92, 3.82, 28.75], [8.92, 3.83, 26.64], [7.43, 5.32, 26.61], [7.43, 5.32, 24.5], [8.92, 3.82, 24.51], [8.92, 3.82, 22.34], [7.43, 5.3, 22.4], [7.37, 5.37, 20.41], [8.92, 3.87, 20.05], [2.95, 3.82, 30.73], [1.45, 5.32, 30.91], [1.45, 5.32, 28.73], [2.95, 3.82, 28.75], [2.94, 3.83, 26.64], [1.45, 5.32, 26.61], [1.45, 5.32, 24.5], [2.94, 3.82, 24.54], [2.94, 3.8, 22.43], [1.45, 5.3, 22.4], [1.52, 5.37, 20.42], [2.99, 3.86, 20.19], [5.94, 3.82, 30.73], [4.44, 5.32, 30.91], [4.44, 5.32, 28.73], [5.94, 3.82, 28.75], [5.93, 3.83, 26.64], [4.44, 5.32, 26.61], [4.44, 5.32, 24.54], [5.94, 3.82, 24.54], [5.94, 3.8, 22.43], [4.44, 5.33, 22.48], [4.44, 5.39, 20.55], [5.89, 3.86, 20.18], [8.92, 0.84, 30.73], [7.43, 2.33, 30.91], [7.43, 2.33, 28.73], [8.92, 0.84, 28.75], [8.92, 0.84, 26.64], [7.43, 2.33, 26.61], [7.43, 2.33, 24.48], [8.92, 0.84, 24.51], [8.92, 0.84, 22.35], [7.44, 2.33, 22.34], [7.36, 2.32, 20.28], [8.92, 0.8, 20.09], [2.95, 0.84, 30.73], [1.45, 2.33, 30.91], [1.45, 2.33, 28.73], [2.95, 0.84, 28.75], [2.94, 0.84, 26.64], [1.45, 2.33, 26.61], [1.45, 2.33, 24.48], [2.94, 0.84, 24.54], [2.93, 0.88, 22.45], [1.44, 2.33, 22.34], [1.52, 2.32, 20.28], [2.99, 0.8, 20.2], [5.94, 0.84, 30.73], [4.44, 2.33, 30.91], [4.44, 2.33, 28.73], [5.94, 0.84, 28.75], [5.93, 0.84, 26.64], [4.44, 2.33, 26.61], [4.44, 2.33, 24.5], [5.94, 0.84, 24.54], [5.95, 0.87, 22.44], [4.44, 2.33, 22.42], [4.44, 2.31, 20.43], [5.89, 0.8, 20.2], [8.92, 6.81, 30.73], [7.43, 8.31, 30.91], [7.43, 8.31, 28.73], [8.92, 6.81, 28.75], [8.92, 6.81, 26.64], [7.43, 8.31, 26.61], [7.43, 8.31, 24.5], [8.92, 6.81, 24.55], [8.92, 6.82, 22.44], [7.42, 8.33, 22.41], [7.36, 8.27, 20.44], [8.92, 6.83, 20.22], [2.95, 6.81, 30.73], [1.45, 8.31, 30.91], [1.45, 8.31, 28.73], [2.95, 6.81, 28.75], [2.94, 6.81, 26.64], [1.45, 8.31, 26.61], [1.45, 8.31, 24.51], [2.95, 6.81, 24.58], [2.89, 6.8, 22.53], [1.45, 8.33, 22.41], [1.52, 8.27, 20.44], [2.97, 6.82, 20.39], [5.94, 6.81, 30.73], [4.44, 8.31, 30.91], [4.44, 8.31, 28.73], [5.94, 6.81, 28.75], [5.93, 6.81, 26.64], [4.44, 8.31, 26.61], [4.44, 8.31, 24.54], [5.93, 6.81, 24.58], [5.99, 6.8, 22.53], [4.44, 8.3, 22.49], [4.44, 8.24, 20.57], [5.91, 6.82, 20.39]], "largest_force_eV_per_A": 0.06}, "run_times": ["structure search with the learned potential PET-MAD and D3 (140 atoms): 119 s on 16 vCPUs (Intel Xeon).", "r²SCAN+rVV10 relaxation of a slab in our DFT code, 3 runs (32 to 140 atoms): 30 to 174 s each on 16 vCPUs (AMD EPYC).", "r²SCAN+rVV10 single point of a slab in our DFT code, 3 runs (32 to 140 atoms): 15 to 292 s each on 16 vCPUs (AMD EPYC)."]}